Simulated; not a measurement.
{"formula": "CrSiAsO", "space_group": "P4/nmm", "property": "magnetic moments under pressure", "method": {"name": "r²SCAN, from cells of slightly less and more volume with the shape and atoms relaxed, at 0 K", "program": "dft", "known_error": "In our tests of r²SCAN on three strongly magnetic metals, the net moment's fall with pressure was within 12% of the measured one in two of them, but three times too small in YFe₂, and in 29 crystals whose d ln m/d ln V was 1 or more, another meta-GGA found no magnetic order in half, and typically differed by a factor of two in the rest."}, "notes": ["The remaining notes are on the crystal's structure and ground state.", "r²SCAN can give a metal moments that are too large, or that the real one lacks, and can choose the wrong order."], "caution": "The crystal's structure or ground state is in some doubt; see the notes after the results.", "structure": {"origin_choice": 2, "cell": {"a": 4.073, "c": 8.624}, "sites": [["Cr", "2c", 0.25, 0.25, 0.5116], ["Si", "2a", 0.75, 0.25, 0], ["As", "2c", 0.25, 0.25, 0.841], ["O", "2b", 0.75, 0.25, 0.5]], "relaxed_in": "r²SCAN", "starting_structure": "a calculated one from the Open Quantum Materials Database"}, "values": {"log_moment_slope_with_log_volume": 0.22, "hydrostatic_bulk_modulus_GPa": 36.6}, "ground_state": {"method": "r²SCAN", "program": "dft", "energy_above_hull_meV_per_atom": 684, "magnetic_order": "antiferromagnetic"}, "notes_on_the_results": {"notes": ["With 2% less and more volume (steps of 0.02 in ln V), and the shape and atoms relaxed, in the same magnetic order, the pressure changes by +0.79 and −0.67 GPa, which is a bulk modulus of 36.6 GPa. Each 1% of volume changes a by 0.09% and c by 0.82%.", "The integral of the spin density's size, which is 0.95 μB per atom, changes by −0.43% when squeezed and by +0.44% when stretched, so d ln m/d ln V is 0.22.", "The remaining notes are on the crystal's structure and ground state.", "Another structure of this formula, one from OQMD in space group Pmc2_1, lies 260 meV per atom below the crystal.", "In its magnetic order, a distortion strains the crystal by up to 1.5%, which is averaged out in the structure that is given."]}, "run_times": {"this_property": ["r²SCAN relaxation in a fixed cell, 6 runs (16 atoms, 288 k-points, spin-polarised): from 29 s (3 steps) to 37 s (4 steps) on 16 vCPUs, summing to 3.1 min."]}}